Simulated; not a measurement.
{"formula": "Sr2Ta2O7", "space_group": "Cmcm", "property": "core-level shift in X-ray photoemission", "of": {"line": "O 1s", "reference": "IrO₂, in space group 136"}, "method": {"name": "r²SCAN without spin–orbit coupling, with a core electron taken out of one atom in a supercell of 132 atoms, and the valence electrons relaxed (ΔSCF). Our own script subtracts the reference crystal's result", "program": "VASP 6.6.1, with our DFT code and pydefect 0.10.1 for a charged supercell's images", "known_error": "In our tests on 16 lines of oxides with a gap, 11 shifts were 0.4 to 1.5 eV above the measured ones, by 1.1 on average, and the others, which were Ti's and those of the narrow-gap Bi₂O₂Se, were up to 0.8 below them."}, "notes": ["The hole leaves the supercell charged. The screening part includes a correction of +0.40 eV for its periodic images, with the electrons' permittivity of 3.9 to 4.2 that our DFT code gives in r²SCAN.", "Counted from the valence band's top, as the known error's measurements of such crystals are too, a shift tells as much of that top as of the atom's charge. Counted from the Fermi level, as most spectra are, the line would lie higher by up to that top's real distance from the conduction band. The top is r²SCAN's, whose error differs between kinds of state, so a small shift between two crystals with unlike tops may be the functional's.", "The sites of O are numbered as the structure lists them, and a value without a site is the mean over its atoms.", "A positive shift is a higher binding energy than the reference's. The initial-state part is from the level's depth in the ground state, and the screening part is positive where the hole is screened less well than in the reference. Satellites, vibrations and surfaces are left out.", "The level's depth is from the crystal's own cell, and the screening part from two runs of the supercell with the same settings, with the hole and without. There the hole's atom is a species of its own, and the others may have softer PAW files.", "The reference was calculated at its measured structure.", "The remaining notes are on the crystal's structure and ground state.", "In a wide-gap oxide of Ti, V, Nb, Ta, Mo or W, the gap in r²SCAN is typically 0 to 15% below the measured edge of absorption, by our tests."], "structure": {"cell": {"a": 3.958, "b": 27.316, "c": 5.702}, "sites": [["Sr", "4c", 0, 0.2865, 0.25], ["Sr", "4c", 0, 0.5533, 0.25], ["Ta", "4c", 0, 0.1597, 0.25], ["Ta", "4c", 0, 0.945, 0.25], ["O", "4a", 0, 0, 0], ["O", "4c", 0, 0.453, 0.25], ["O", "4c", 0, 0.6493, 0.25], ["O", "8f", 0, 0.0992, 0.0079], ["O", "8f", 0, 0.2063, 0.0119]], "relaxed_in": "r²SCAN", "starting_structure": "a calculated one from the Materials Project"}, "values": {"binding_energy_from_the_valence_band_top_eV": 528.02, "binding_energy_shift_eV": -1.98, "initial_state_part_eV": -3.53, "screening_part_eV": 1.55, "binding_energy_from_the_valence_band_top_by_site_eV": {"O1": 527.87, "O2": 528.44, "O3": 528.05, "O4": 528.07, "O5": 527.82}, "binding_energy_shift_by_site_eV": {"O1": -2.13, "O2": -1.56, "O3": -1.95, "O4": -1.93, "O5": -2.18}, "initial_state_part_by_site_eV": {"O1": -3.63, "O2": -3.12, "O3": -3.5, "O4": -3.44, "O5": -3.8}, "screening_part_by_site_eV": {"O1": 1.5, "O2": 1.56, "O3": 1.55, "O4": 1.51, "O5": 1.62}, "counted_from": "the valence band's top", "reference_counted_from": "the Fermi level"}, "ground_state": {"method": "r²SCAN", "program": "our DFT code", "energy_above_hull_meV_per_atom": 0, "magnetic_order": "none"}, "run_times": {"this_property": ["Our DFT code, r²SCAN DFPT permittivity and Born charges with their ground state (22 atoms, 40 k-points, further k-points of its own for the field's response): 14 s on 16 vCPUs (AMD EPYC).", "pydefect, image-charge correction: 2 s on 4 vCPUs (AMD EPYC).", "Its runs, timed or not, include those on its reference."]}}